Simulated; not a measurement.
{"formula": "CaTiAs2", "space_group": "R-3m", "property": "electric field gradients and quadrupole couplings", "method": {"name": "r²SCAN", "program": "dft", "known_error": "In our tests on 74 crystals, 83 quadrupole couplings of various elements lay typically 10% from the measured ones, and within 25% four times in five, though small ones can be far off."}, "notes": ["The gradients are for atoms at rest. Vzz is the tensor's principal value of largest size. A coupling is the size of eQVzz/h, for the isotope's tabulated quadrupole moment Q (Stone, IAEA, INDC(NDS)-0833, 2021)."], "caution": "Some of these results are doubtful; see the notes after them.", "values": {"sites": {"Ca": {"Vzz_1e21_V_per_m2": -0.13, "asymmetry": 0.0, "isotope": "43Ca", "quadrupole_coupling_size_MHz": 0.128, "highest_NQR_line_MHz": 0.028}, "Ti": {"Vzz_1e21_V_per_m2": -1.42, "asymmetry": 0.0, "isotope": "49Ti", "quadrupole_coupling_size_MHz": 8.5, "highest_NQR_line_MHz": 1.82}, "As": {"Vzz_1e21_V_per_m2": -2.83, "asymmetry": 0.0, "Vzz_axis": "along c", "isotope": "75As", "quadrupole_coupling_size_MHz": 21.3, "highest_NQR_line_MHz": 10.7}}}, "structure": {"cell": {"a": 3.821, "c": 20.081}, "sites": [["Ca", "3a", 0, 0, 0], ["Ti", "3b", 0, 0, 0.5], ["As", "6c", 0, 0, 0.2377]], "relaxed_in": "r²SCAN", "starting_structure": "a calculated one from the Alexandria database"}, "ground_state": {"method": "r²SCAN", "program": "dft", "energy_above_hull_meV_per_atom": 0, "magnetic_order": "none"}, "notes_on_the_results": {"notes": ["By Löwdin's projections, As's p orbital along the axis of Vzz holds 1.37 electrons, and the two across it 1.33 each on average. These counts move charge from anions to cations, so they compare only between sites with like neighbours, and to about 0.03 electron. In our tests an imbalance of under 0.2 electron followed the gradient poorly.", "At Ca and Ti, a coarser mesh of k-points may change the gradient by up to a quarter, or by 0.04 × 10²¹ V/m² where it is small."]}, "run_times": {"this_property": ["r²SCAN single point with electric field gradients, 2 runs (4 atoms): 11 s (5,324 k-points) and 21 s (13,500 k-points) on 16 vCPUs (AMD EPYC).", "r²SCAN single point (4 atoms, 2,916 k-points): 28 s on 4 vCPUs (AMD EPYC).", "Together these used 10 vCPU-minutes."]}}